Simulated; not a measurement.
{"formula": "Zn2SeS", "space_group": "R3m", "property": "point defect", "of": {"defect": "S vacancy"}, "method": {"name": "DD-RSH-CAM supercell at one k-point, with the atoms held where r²SCAN left them after a search in PBEsol, and corrected for its size", "program": "VASP 6.6.1, with our DFT code for the band gap and the permittivities, and pydefect 0.10.1 for the correction", "known_error": "Seven anion vacancies' levels were 0.2 eV from measured ones on average."}, "notes": ["Charges from +2 to −4 were calculated, in a supercell of 48 atoms whose images lie 10.3 Å apart. There, at one mean-value k-point, away from Γ, VASP relaxed 19 defect structures with PBEsol, and then, with r²SCAN, the best at each charge that the defect held. A relaxation stops, often at its first step in the second functional, once it is predicted to gain under 4 meV more in the first or 8 meV in the second, and that gain is counted. One that runs out of steps may have up to 50 meV left. The size correction (after Kumagai and Oba) uses a static permittivity of 9.0 to 9.1 by axis.", "Only the nearest neighbours are listed, so longer bonds may be left out.", "The remaining notes are on the crystal's structure and ground state.", "The gap in r²SCAN is typically 20 to 30% too narrow, by our tests."], "caution": "Some of these results are doubtful; see the notes after them.", "values": {"host_band_gap_eV": 3.23, "stable_charges": [2, 0, -2], "further_charges_may_be_stable": true, "transition_levels": [{"charges": "+2/0", "above_valence_band_eV": 1.68, "below_conduction_band_eV": 1.55}, {"charges": "0/-2", "above_valence_band_eV": 2.87, "below_conduction_band_eV": 0.36}]}, "structure": {"cell": {"a": 3.908, "c": 19.163}, "sites": [["Zn", "3a", 0, 0, 0], ["Zn", "3a", 0, 0, 0.4926], ["Se", "3a", 0, 0, 0.6207], ["S", "3a", 0, 0, 0.1216]], "relaxed_in": "r²SCAN", "starting_structure": "a calculated one from the Materials Project"}, "ground_state": {"method": "r²SCAN", "program": "our DFT code", "energy_above_hull_meV_per_atom": 13, "magnetic_order": "none"}, "notes_on_the_results": {"notes": ["VASP then ran DD-RSH-CAM on five of the defect's structures and on the perfect cell, with the atoms held. Those are the states that were stable in r²SCAN or might become so, and the hybrid hasn't tested any other charge. The valence-band top is the perfect cell's highest level, moved by r²SCAN's step from its k-point to the true top, and the gap of 3.2 eV is DD-RSH-CAM's by our DFT code. DD-RSH-CAM's share of exact exchange falls from 100% at short range to 17% at long range, which is the inverse of the crystal's electronic permittivity, and is half way between at 0.4 Å.", "As the Fermi level rises through the gap, the defect's charge goes from +2 to 0, then −2. (+2/0) lies 1.68 eV above the valence-band top and 1.55 eV below the conduction-band bottom. It takes more than one electron at once (negative U), and there the charge +1 lies 0.34 eV higher. (0/−2) lies 2.87 eV above the valence-band top and 0.36 eV below the conduction-band bottom. It takes more than one electron at once, but there the charge −1 lies 0.06 eV higher, so near that a negative U isn't shown.", "Counting from the valence-band top, the study from r²SCAN's energies, in HSE06's gap of 2.6 eV, has (+2/0) at 1.29 eV; (0/−2) at 2.28 eV. That puts (+2/0) 1.33 eV and (0/−2) 0.33 eV below HSE06's conduction-band bottom.", "At a charge of +2, its 4 nearest Zn (at first 2.33 to 2.37 Å away) move about 0.65 Å outwards. At a charge of 0, its 4 nearest Zn (at first 2.33 to 2.37 Å away) move by up to 0.5 Å outwards and 0.7 Å inwards. At a charge of −2, one Zn atom nearby moves 1.0 Å towards the site, and then has 1 Zn at 2.43 Å and 2 Se at 2.61 Å, while 2 other Zn atoms move 0.7 to 0.8 Å.", "Another form of this crystal is 3 meV per atom lower, so this one may be unstable to a distortion that this supercell can't hold."]}, "run_times": {"this_property": ["Our DFT code, r²SCAN DFPT permittivity and Born charges with their ground state (4 atoms, 196 k-points, further k-points of its own for the field's response): 28 s on 4 vCPUs (AMD EPYC).", "Our DFT code, RPA@r²SCAN dielectric matrix at one q-point with its ground state (4 atoms, 4 k-points, 758 empty bands, 150 eV screening cutoff): 7 s on 4 vCPUs (AMD EPYC).", "Our DFT code, DD-RSH-CAM single point (4 atoms, 108 k-points): 15 s on 16 vCPUs (AMD EPYC).", "Our DFT code, r²SCAN single point (4 atoms, 108 k-points): 5 s on 4 vCPUs (AMD EPYC).", "Our DFT code, HSE06 single point (4 atoms, 108 k-points): 12 s on 16 vCPUs (AMD EPYC).", "Our DFT code, r²SCAN single point with band energies (4 atoms, 256 k-points, bands at 4 k-points): 6 s on 4 vCPUs (AMD EPYC).", "Our DFT code, r²SCAN DFPT Γ-point phonons, permittivity and Born charges with their ground state (4 atoms, 196 k-points, further k-points of its own for the field's response): 41 s on 4 vCPUs (AMD EPYC).", "pydefect, finite-size charge corrections, 26 runs: 2 to 3 s each on 4 vCPUs (AMD EPYC), summing to 55 s.", "Its runs, timed or not, include those on the perfect crystal, and the semilocal search for the defect's structures."]}}